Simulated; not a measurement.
{"fragment": "Si3H8", "formula": "Si3H8", "covered_by": "N(CH3)2*, 5 in the cell, or 3.7 a nm²", "face": "Mo₃Si(110)", "about": "Part of a network of reactions for the thermal atomic layer deposition of Mo3Si on itself. The slab was cut from the crystal at rev-vdW-DF2's lattice (a = 4.891 Å), and is 6.7 Å thick, with its lowest 44% of atoms held and Si outermost. In rev-vdW-DF2 it had the lowest surface energy of 15 endings of 5 low-index faces that aren't polar, each in its smallest cell, at chemical potentials midway between those of the film's equilibria with its two neighbouring solids. In rev-vdW-DF2's tests of this slab with Cl, CO and an adatom, a finer k-mesh than the energies' moved an energy of adsorption by up to 0.008 eV (0.5%), a wider cell (where the site was the same) by 0.005 eV (0.3%), and more held layers by 0.05 eV (3.1%), where the percentages are of those energies' mean size.", "method": "Plane-wave PAW DFT in our DFT code. rev-vdW-DF2 made the structures and vibrations, from starts that learned potentials proposed, and r²SCAN+rVV10, optB88-vdW and RPBE are single points on those structures. optB88-vdW is close kin to rev-vdW-DF2, so their agreement shows little. RPBE has no dispersion, so it binds large fragments too weakly, to the slab and to each other. A star marks what is adsorbed. Energies are electronic, with no zero-point energy unless they say so. PET-MAD ran with D3 dispersion. The slab is Mo48Si24, with its lowest 32 atoms held, in a cell of 1.35 nm² by 27.5 Å, with a dipole correction. Its k-mesh is 2×2 shifted for structures and 3×3 shifted for energies, which are extrapolated from a Gaussian smearing of 0.2 eV. Each energy had a search for lower electronic states. rev-vdW-DF2's also tested for a magnet, and the other methods have spin only where it found one. In a bond or a structure the slab's atoms are marked (s) and the layer's (l), and z is from the slab's highest atom under the layer alone. Atoms count as bonded within 1.22 times the sum of their covalent radii plus 0.1 Å, and hollows of different stacking aren't told apart. Wavenumbers are with the slab held still, so by the reduced mass the stretch of a bond to one of its atoms is too low, by up to about half where that atom is much the lighter. The layer is held still too, so the stretch of a heavy atom's bond to one of its light atoms can be several times too low. The layer's copies are spectators, and whatever the equation names is added to them. Every structure has that same count, which stay whole on the slab but are arranged anew, and its energy is taken against the layer alone, as its own search arranged it, which needn't be the lowest way. What is added can squeeze the spectators into the rest of a small cell, which can cost more than on a wide face at this coverage. Only a metal atom that is added, bare or in a complex, may bond to spectators, and not if one of its ligands is their like. Any other bond to one counts as another species, and so as another step. Whether such a layer would form, or last at a process's temperature, isn't tested here.", "the_layer_alone_in_rev-vdW-DF2": {"copies_by_their_bonds": {"N to 1 Mo and 1 Si": 3, "N to 1 Si": 2}}, "known_errors": ["Against 9 binding energies of H, O and small molecules on Ru, Rh and Ir, derived from measurements, the mean absolute error was 0.33 eV (29% of the mean size) in rev-vdW-DF2, 0.49 (43%) in r²SCAN+rVV10, 0.33 (29%) in optB88-vdW and 0.29 (25%) in RPBE. In rev-vdW-DF2, all of them were too strong. RPBE's error is mostly that of NH₃ and two alkanes, which it binds too weakly or not at all. In rev-vdW-DF2, 7 differences between them of over 0.2 eV (0.61 on average) were 25% off, and 100% had the right sign. So rev-vdW-DF2 missed our pass mark (0.2 eV and 25%, with differences under 50% off and 85% right in sign). Trends between faces are barely tested. No measured case had a halogen, a precursor or a large ligand, or was on Mo or a compound.", "That check is of clean faces. Among spectators only two values were checked, water's binding among O on Ru and CO's barrier to burning among O on Rh (with 0.44 of a layer, against the measured 0.5), and the mean absolute error was 0.18 eV (20% of the mean size) in rev-vdW-DF2, 0.33 (37%) in r²SCAN+rVV10, 0.18 (21%) in optB88-vdW and 0.27 (30%) in RPBE. These are too few for a pass.", "A lower arrangement may exist. A fragment that is no step's reactant has seldom had such a start.", "Of 161 random states and tops on covered faces, a search twice as long from another seed found one lower by over 0.1 eV for 29 (18%), by 1.12 eV at most, and only a higher one for 25. It found one for 1 of the 2 that had none.", "In 14 random cases with no spin in the narrower cells, VASP's r²SCAN+rVV10 gave the saddles' heights over their two ends within 0.008 eV of this program's on average (1.0% of their mean size), and 0.04 eV at worst."], "search": "The learned potential PET-MAD relaxed 56 starts, and then 32 changes to the lowest. The starts brought the free molecule down onto the layer or into a hole in it, or took its poses from the clean face, so a lower form may lie behind a barrier. Some were set aside, as it broke up (1 start). Another learned potential relaxed the lowest again. DFT relaxed 8 of the proposed structures. The given state is from one that was taken from the path of a step.", "reaction": "Si3H8(g) → Si3H8*", "its_energy_eV": {"clean": {"rev-vdW-DF2": -2.16, "r²SCAN+rVV10": -2.26, "optB88-vdW": -1.95, "RPBE": -0.95}}, "entrance": "PET-MAD pressed the molecule through the layer onto the slab and lifted it off in several ways, and DFT relaxed only the highest point of the lowest one or two, with the height of its centre held and springs that keep its bonds from stretching far, which can raise it. A point whose layer then moved by over 0.8 Å is passed over, so the easiest way in may be lower. It lay 2.5 Å from the slab, and at -0.05 eV against the free molecule in rev-vdW-DF2. So no clear barrier over the gas was seen, but the potential may hide one further in. The layer moved by up to 0.7 Å in that relaxation, so a point further in may lie higher.", "in_rev-vdW-DF2": {"bonded": "Si to 2 Mo and 2 Si; H to 1 Mo (×2); Si to 2 Mo and 1 Si", "bonded_on_the_clean_face": "Si to 1 Mo; H to 1 Mo (×3); Si to 2 Mo and 2 Si", "bonds_to_the_slab_Å": {"Si1–Mo(s)": [2.57, 2.66], "Si1–Si(s)": [2.67, 2.85], "H4–Mo(s)": [1.82], "Si5–Si(s)": [2.5], "Si5–Mo(s)": [2.6, 2.72], "H7–Mo(s)": [1.85]}, "own_bonds_Å": {"Si1–H2": 1.51, "Si1–H3": 1.51, "Si1–H4": 1.65, "Si1–Si5": 2.86, "Si5–H6": 1.54, "Si5–H7": 1.66, "Si5–Si8": 2.38, "Si8–H9": 1.49, "Si8–H10": 1.5, "Si8–H11": 1.5}, "bader_charge_e": -0.59, "bader_charges_e": {"Si1": 1.56, "Si5": 0.89, "Si8": 1.95}, "work_function_eV": {"the_layer_alone": 3.42, "with_it": 3.96}, "wavenumbers_cm-1": "57 100 144 169 181 196 232 242 297 422 470 495 515 535 561 644 660 687 807 846 891 926 932 1306 1352 1410 1547 1877 1999 2025 2107 2131 2150", "to_the_nearest_spectators_Å": ["H4–H(l) 2.08", "H7–H(l) 2.35", "H4–C(l) 2.63"], "structure_Å": "Si1 0.00 0.00 1.49; H2 0.13 1.18 2.43; H3 0.14 -1.15 2.46; H4 1.61 0.00 1.10; Si5 -2.50 1.40 1.54; H6 -3.97 1.20 1.95; H7 -2.73 3.01 1.19; Si8 -1.83 1.64 3.82; H9 -0.77 2.65 4.11; H10 -1.40 0.31 4.35; H11 -3.06 2.04 4.57; Mo(s) -1.62 0.05 -0.50; Mo(s) 1.49 0.22 -0.70; Si(s) -0.04 -2.02 -0.26; Si(s) -0.05 2.26 -0.25; Mo(s) -2.48 3.02 -0.65; Si(s) -4.11 0.84 -0.29; H(l) 2.66 1.71 1.66; H(l) -0.76 4.22 1.61; C(l) 3.39 -1.07 2.71"}, "doubts": ["Some of these results are doubtful; see the notes after them."], "notes_on_the_results": {"doubts": ["On PET-MAD 9 of 48 starts of Si3H8* on the clean face broke up, so it may split as it lands. Its state is only the lowest that stayed whole."]}, "run_times": ["a search for a fragment's layers with the learned potential PET-MAD (162 atoms): 3,865 s on 16 vCPUs (AMD EPYC).", "anneals by molecular dynamics, and relaxations with a learned potential, and not DFT (117 atoms): 123 s on one shared H100.", "relaxations with a learned potential, and not DFT, 2 runs (117 to 128 atoms): 2 s each on one shared H100.", "rev-vdW-DF2 relaxation of a slab in our DFT code, 13 runs (117 to 128 atoms): 153 to 642 s each on 16 vCPUs (AMD EPYC, Intel Xeon).", "rev-vdW-DF2 single point on a slab in our DFT code, with a search for lower electronic states, 6 runs (117 to 128 atoms): 30 to 576 s each on 16 vCPUs (AMD EPYC, Intel Xeon).", "a search for a fragment's poses with the learned potential PET-MAD (83 atoms): 602 s on 16 vCPUs (AMD EPYC).", "a search for a fragment's poses among spectators with the learned potential PET-MAD (128 atoms): 1,555 s on 16 vCPUs (Intel Xeon).", "r²SCAN+rVV10 single point on a slab in our DFT code, with a search for lower electronic states, 4 runs (117 to 128 atoms): 160 to 903 s each on 16 vCPUs (AMD EPYC, Intel Xeon).", "optB88-vdW single point on a slab in our DFT code, with a search for lower electronic states, 4 runs (117 to 128 atoms): 60 to 100 s each on 16 vCPUs (AMD EPYC, Intel Xeon).", "RPBE single point on a slab in our DFT code, with a search for lower electronic states, 4 runs (117 to 128 atoms): 40 to 84 s each on 16 vCPUs (AMD EPYC, Intel Xeon).", "rev-vdW-DF2 force constants of an adsorbate by finite differences in our DFT code, 2 runs (128 atoms): 1,188 to 1,555 s each on 16 vCPUs (Intel Xeon).", "rev-vdW-DF2 relaxation with a molecule's height held in our DFT code, with the learned potential PET-MAD choosing the steps, 2 runs (128 atoms): 122 to 268 s each on 16 vCPUs (AMD EPYC)."]}